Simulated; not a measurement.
{"formula": "CoIr5Ga6", "space_group": "Cmmm", "property": "magnetic ground state among collinear orders", "method": {"name": "r²SCAN", "program": "dft", "known_error": "On metals of V to Ni other than oxides and halides in our tests, it told rightly whether a magnet has a net moment or is an antiferromagnet in 82 of 96, made strong magnets' net moments 14% too large on average, and gave moments to 13 of 22 that have no magnetic order. Its competing phases and elements may have used any of our builds. Put on one zero, their energies agreed within 0.13 meV per atom in nine of ten, but about one magnetic run in fifty ended in another state."}, "notes": ["The moments are spins alone, and a site's is that within a sphere whose radius is about 0.4 of its atom's shortest bond.", "A label such as Ir2 counts that element's sites, in the structure's order.", "The values with spin–orbit coupling rest on a further run, with no atom moved and the spins started along c. All the others leave it out.", "The polarisation is averaged over about 0.1 eV.", "Moments that are too large can reverse the polarisation's sign, as they do in iron.", "r²SCAN puts the magnetic metals Cr, Fe and Co too low in energy beside many of their compounds, so one that has been made can seem unstable, most of all where that element is among its competing phases.", "In our tests r²SCAN made most magnetic metals' net moments too large, a few by over half. A weak moment can be several times too large, and even a large one may not be real."], "caution": "Some of these results are doubtful; see the notes after them.", "values": {"magnetic_order": "ferromagnetic", "kind_of_order_is_decided_in_this_method": false, "net_moment_μB_per_formula_unit": 0.94, "magnetisation_T": 0.067, "site_moments_μB": {"Co": 1.3, "Ir2": 0.05, "Ir3": -0.09}, "spin_polarisation_at_fermi_level_percent": 29, "with_spin_orbit": {"sizes_of_spin_moments_μB": {"Co": 1.32}, "net_spin_moment_μB_per_formula_unit": 1.08}, "without_it_on_the_same_k_points": {"sizes_of_spin_moments_μB": {"Co": 1.32}, "net_spin_moment_μB_per_formula_unit": 1.06}, "list_of_orders": [{"order": "parallel spins", "energy_meV_per_magnetic_atom": 0}, {"order": "spins opposed in all of the Co–Co pairs at 4.26 Å, none at 5.97 Å and half at 6.75 Å", "energy_meV_per_magnetic_atom": 4.1}, {"order": "spins opposed in none of the Co–Co pairs at 4.26 Å, none at 5.97 Å and half at 6.75 Å", "energy_meV_per_magnetic_atom": 8.2}, {"order": "spins opposed in none of the Co–Co pairs at 4.26 Å, none at 5.97 Å and all at 6.75 Å", "energy_meV_per_magnetic_atom": 31}]}, "structure": {"cell": {"a": 4.265, "b": 12.803, "c": 5.97}, "sites": [["Co", "2a", 0, 0, 0], ["Ir", "2d", 0, 0, 0.5], ["Ir", "4i", 0, 0.3338, 0], ["Ir", "4j", 0, 0.3321, 0.5], ["Ga", "4l", 0, 0.5, 0.2411], ["Ga", "8n", 0, 0.163, 0.2445]], "relaxed_in": "r²SCAN", "starting_structure": "a calculated one from the Alexandria database"}, "ground_state": {"method": "r²SCAN", "program": "dft", "energy_above_hull_meV_per_atom": 25}, "notes_on_the_results": {"notes": ["By their coarse meshes of k-points, the list's energies can be several meV off.", "The magnetic order is undecided, since the lowest states are too close to rank with confidence. One of them has opposed spins and no net moment, and the values are for another.", "This is the lowest state found from eight collinear starts. The list's distances and energies, per Co, are from rougher runs with fewer k-points, on the structure relaxed from parallel spins. With the two compared states relaxed and with the full k-points, the best other state lies 3.9 meV per Co higher. The list leaves out further states, from +60 up."]}}